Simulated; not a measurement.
{"formula": "TbCr4Al8", "space_group": "I4/mmm", "property": "shifts of the vibrations at Γ with pressure", "method": {"name": "harmonic modes at Γ, from force constants by displacements in r²SCAN, in cells with 2% less and more volume, with the shape and atoms relaxed, in the same magnetic order", "program": "Our DFT code, with our own scripts for the modes and their slopes", "known_error": "In our only test on a metal, Sb, the slope was nearly twice the measured one, while in 14 insulators without moments, half of 62 measured slopes, all under 10 cm⁻¹ per GPa, were met within 0.4."}, "notes": ["A Grüneisen parameter is −d ln ν/d ln V, and a slope is that times the frequency over the bulk modulus, both at zero pressure and 0 K.", "In our tests, two codes' Grüneisen parameters differed by up to 0.15 for lines above 170 cm⁻¹, and mostly by up to 0.4 for those from 90 to 150, and none under 90 was compared. For a line near 90 cm⁻¹ that pressure softens fast, they were −5.9 and −4.4.", "In our tests on 20 non-magnetic metals in r²SCAN, 1.5 times the k-points along each axis changed the highest line's Grüneisen parameter by 3% or less in 18, and by 10 and 14% in the other two.", "The k-points can move a metal's low modes far: in our tests a denser mesh raised one by half in one metal, and made a large imaginary one real in another.", "Our tests of these vibrations against measurement had no crystal with a partly filled 4f shell in the core.", "The remaining notes are on the crystal's structure and ground state.", "Tb is calculated as trivalent, with its 4f electrons held in the core, so their moment and levels are left out. Its PAW file is pslibrary's, regenerated with an added f projector that was set by agreement with VASP.", "r²SCAN can give a metal moments that are too large, or that the real one lacks, and can choose the wrong order."], "caution": "Some of these results are doubtful; see the notes after them.", "structure": {"cell": {"a": 9.017, "c": 5.19}, "sites": [["Tb", "2a", 0, 0, 0], ["Cr", "8f", 0.25, 0.25, 0.25], ["Al", "8i", 0.3488, 0, 0], ["Al", "8j", 0.2745, 0.5, 0]], "relaxed_in": "r²SCAN", "starting_structure": "a calculated one from the Materials Project"}, "values": {"highest_mode_slope_cm-1_per_GPa": 5.8, "highest_mode_gruneisen_parameter": 1.44, "least_gruneisen_parameter_of_modes_from_50_cm-1": 1.13, "modes": [{"frequency_cm-1": 114, "symmetry": "Eu", "allowed_in": "infrared", "gruneisen_parameter": 1.7, "slope_cm-1_per_GPa": 2.0, "kinetic_energy_and_motion": "Tb 65%, Cr 24%"}, {"frequency_cm-1": 117, "symmetry": "A2u", "allowed_in": "infrared", "gruneisen_parameter": 2.0, "slope_cm-1_per_GPa": 2.5, "kinetic_energy_and_motion": "Tb 70%, Cr 17%"}, {"frequency_cm-1": 173, "symmetry": "B1u", "allowed_in": "neither Raman nor infrared", "gruneisen_parameter": 1.26, "slope_cm-1_per_GPa": 2.2, "kinetic_energy_and_motion": "Cr 100%"}, {"frequency_cm-1": 180, "symmetry": "B1g", "allowed_in": "Raman", "gruneisen_parameter": 1.13, "slope_cm-1_per_GPa": 2.1, "kinetic_energy_and_motion": "Al 100%"}, {"frequency_cm-1": 185, "symmetry": "Eg", "allowed_in": "Raman", "gruneisen_parameter": 1.45, "slope_cm-1_per_GPa": 2.8, "kinetic_energy_and_motion": "Al 100%"}, {"frequency_cm-1": 186, "symmetry": "B2u", "allowed_in": "neither Raman nor infrared", "gruneisen_parameter": 1.89, "slope_cm-1_per_GPa": 3.6, "kinetic_energy_and_motion": "Al 92%"}, {"frequency_cm-1": 189, "symmetry": "Eu", "allowed_in": "infrared", "gruneisen_parameter": 1.27, "slope_cm-1_per_GPa": 2.5, "kinetic_energy_and_motion": "Cr 72%, Al 24%"}, {"frequency_cm-1": 195, "symmetry": "A2u", "allowed_in": "infrared", "gruneisen_parameter": 1.2, "slope_cm-1_per_GPa": 2.4, "kinetic_energy_and_motion": "Cr 73%, Al 25%"}, {"frequency_cm-1": 208, "symmetry": "Eu", "allowed_in": "infrared", "gruneisen_parameter": 1.68, "slope_cm-1_per_GPa": 3.6, "kinetic_energy_and_motion": "Al 73%, Cr 25%"}, {"frequency_cm-1": 225, "symmetry": "Eu", "allowed_in": "infrared", "gruneisen_parameter": 1.37, "slope_cm-1_per_GPa": 3.2, "kinetic_energy_and_motion": "Cr 66%, Al 34%"}, {"frequency_cm-1": 227, "symmetry": "B2u", "allowed_in": "neither Raman nor infrared", "gruneisen_parameter": 1.25, "slope_cm-1_per_GPa": 2.9, "kinetic_energy_and_motion": "Cr 60%, Al 40%"}, {"frequency_cm-1": 230, "symmetry": "B1u", "allowed_in": "neither Raman nor infrared", "gruneisen_parameter": 1.4, "slope_cm-1_per_GPa": 3.3, "kinetic_energy_and_motion": "Cr 100%"}, {"frequency_cm-1": 231, "symmetry": "A1u", "allowed_in": "neither Raman nor infrared", "gruneisen_parameter": 1.45, "slope_cm-1_per_GPa": 3.5, "kinetic_energy_and_motion": "Cr 100%"}, {"frequency_cm-1": 235, "symmetry": "A1g", "allowed_in": "Raman", "gruneisen_parameter": 1.81, "slope_cm-1_per_GPa": 4.4, "kinetic_energy_and_motion": "Al 100%"}, {"frequency_cm-1": 244, "symmetry": "Eu", "allowed_in": "infrared", "gruneisen_parameter": 1.47, "slope_cm-1_per_GPa": 3.7, "kinetic_energy_and_motion": "Al 68%, Cr 30%"}, {"frequency_cm-1": 247, "symmetry": "A2u", "allowed_in": "infrared", "gruneisen_parameter": 1.43, "slope_cm-1_per_GPa": 3.6, "kinetic_energy_and_motion": "Al 58%, Cr 41%"}, {"frequency_cm-1": 262, "symmetry": "B2g", "allowed_in": "Raman", "gruneisen_parameter": 1.49, "slope_cm-1_per_GPa": 4.0, "kinetic_energy_and_motion": "Al 100%"}, {"frequency_cm-1": 279, "symmetry": "A2g", "allowed_in": "neither Raman nor infrared", "gruneisen_parameter": 1.39, "slope_cm-1_per_GPa": 4.0, "kinetic_energy_and_motion": "Al 100%"}, {"frequency_cm-1": 295, "symmetry": "Eg", "allowed_in": "Raman", "gruneisen_parameter": 1.5, "slope_cm-1_per_GPa": 4.6, "kinetic_energy_and_motion": "Al 100%"}, {"frequency_cm-1": 304, "symmetry": "B1g", "allowed_in": "Raman", "gruneisen_parameter": 1.43, "slope_cm-1_per_GPa": 4.5, "kinetic_energy_and_motion": "Al 100%"}, {"frequency_cm-1": 315, "symmetry": "A1g", "allowed_in": "Raman", "gruneisen_parameter": 1.44, "slope_cm-1_per_GPa": 4.7, "kinetic_energy_and_motion": "Al 100%"}, {"frequency_cm-1": 329, "symmetry": "Eu", "allowed_in": "infrared", "gruneisen_parameter": 1.54, "slope_cm-1_per_GPa": 5.2, "kinetic_energy_and_motion": "Al 78%, Cr 22%"}, {"frequency_cm-1": 336, "symmetry": "B2u", "allowed_in": "neither Raman nor infrared", "gruneisen_parameter": 1.6, "slope_cm-1_per_GPa": 5.5, "kinetic_energy_and_motion": "Al 68%, Cr 32%"}, {"frequency_cm-1": 339, "symmetry": "A2u", "allowed_in": "infrared", "gruneisen_parameter": 1.5, "slope_cm-1_per_GPa": 5.2, "kinetic_energy_and_motion": "Al 66%, Cr 34%"}, {"frequency_cm-1": 344, "symmetry": "A2g", "allowed_in": "neither Raman nor infrared", "gruneisen_parameter": 1.24, "slope_cm-1_per_GPa": 4.4, "kinetic_energy_and_motion": "Al 100%"}, {"frequency_cm-1": 345, "symmetry": "B2g", "allowed_in": "Raman", "gruneisen_parameter": 1.55, "slope_cm-1_per_GPa": 5.5, "kinetic_energy_and_motion": "Al 100%"}, {"frequency_cm-1": 392, "symmetry": "Eu", "allowed_in": "infrared", "gruneisen_parameter": 1.44, "slope_cm-1_per_GPa": 5.8, "kinetic_energy_and_motion": "Al 75%, Cr 25%"}], "bulk_modulus_GPa": 97, "percent_change_of_axes_for_1_percent_of_volume": {"a": 0.31, "c": 0.38}}, "ground_state": {"method": "r²SCAN", "program": "our DFT code", "energy_above_hull_meV_per_atom": 0, "magnetic_order_without_4f_moments": "antiferromagnetic"}, "notes_on_the_results": {"notes": ["If it's really a metal, free electrons largely hide the infrared lines.", "A separate calculation of its harmonic spectrum, by frozen waves, found no imaginary mode at its own wavevectors."]}, "run_times": {"this_property": ["Our DFT code, r²SCAN relaxation in a fixed cell, 5 runs (26 atoms, 250 k-points, spin-polarised): from 37 s (1 step) to 68 s (3 steps) on 16 vCPUs (AMD EPYC), summing to 4.6 min.", "Our DFT code, r²SCAN finite-difference Γ-point phonons with their ground state, 3 runs (26 atoms, 250 k-points, spin-polarised): 30 to 45 min each on 16 vCPUs (Intel Xeon), summing to 2.0 h.", "Together these used 33 vCPU-hours."]}}